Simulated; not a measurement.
{"series": "Capture at the (+3/+2) level of C_O in α-Al₂O₃, alone and with a neighbouring defect", "what_changes": "the neighbour", "about": "These values are gathered from the members' own records, and the series may have further members that aren't given here. A pair of members is compared in the methods that have both. The methods disagree on it if two put it in opposite orders, each by more than any stated margin, and it's otherwise too close to tell if one is within that margin. Signs are counted likewise. A percentage is null where the mean size is within the margin. Agreement between methods doesn't show that they're right.", "quantities": [{"quantity": "the level above the valence band, in eV", "methods_and_checks": ["DFT, in supercells of 120 to 224 sites, with the screened hybrid HSE06, r²SCAN with 1/ε∞ of exact exchange (DD-r²SCAN), the middle-range hybrid HISS and plain r²SCAN. Each has its own band edges and its own curves, along the line between the two charges' minima. A small v is a vacancy. HSE06's levels passed their lab check, missing 55 measured ones, mostly in Si, Ge and GaN, by 0.13 eV on average (10% of the gap), while HISS's and r²SCAN's failed it. HSE06's differences within a host missed by 0.14 eV, nearly their own mean size, its only three in oxides were about 0.4 eV too shallow, and no gate oxide or silicon nitride was checked."], "members": [{"member": "C_O", "note": "Its own record has further notes. In C_O(+3), C has left its site. In C_O(+2), C has left its site.", "HSE06": 2.33, "DD-r²SCAN": 3.48, "HISS": 3.0, "r²SCAN": 1.54}, {"member": "C_O–v_O", "note": "+3 is never the stable charge. Its own record has further notes. In C_O–v_O(+3), C has left its site. In C_O–v_O(+2), C has left its site.", "HSE06": 2.16, "DD-r²SCAN": 3.33, "HISS": 2.85, "r²SCAN": 1.42}, {"member": "C_O–H_i", "note": "+2 is never the stable charge. Its own record has further notes. In C_O–H_i(+3), C has left its site.", "HSE06": 2.8, "DD-r²SCAN": 3.73, "HISS": 3.44, "r²SCAN": 1.77}, {"member": "C_O–C_O", "note": "+3 is never the stable charge. Its own record has further notes. In C_O–C_O(+3), C has left its site. In C_O–C_O(+2), C has left its site. It's outside the gap in r²SCAN.", "HSE06": 0.74, "DD-r²SCAN": 1.7, "HISS": 1.29, "r²SCAN": -0.09}, {"member": "C_O–N_O", "note": "Its own record has further notes. In C_O–N_O(+3), C has left its site. In C_O–N_O(+2), C has left its site.", "HSE06": 2.66, "DD-r²SCAN": 3.65, "HISS": 3.27}, {"member": "C_O–F_O", "note": "Its own record has further notes. In C_O–F_O(+3), C has left its site.", "HSE06": 2.55, "DD-r²SCAN": 3.42, "HISS": 3.12, "r²SCAN": 1.55}, {"member": "C_O–Mg_Al", "note": "Its own record has further notes. In C_O–Mg_Al(+3), C has left its site. In C_O–Mg_Al(+2), C has left its site. The search for starts, in HSE06 or r²SCAN, met a state well under its own lowest C_O–Mg_Al(+3), at this charge or another, in which the host had rearranged further or another defect had formed. That state wasn't taken as a start.", "HSE06": 2.03, "DD-r²SCAN": 2.92, "HISS": 2.56, "r²SCAN": 1.13}, {"member": "C_O–Si_Al", "note": "Its own record has further notes.", "HSE06": 2.23, "DD-r²SCAN": 3.09, "HISS": 2.79, "r²SCAN": 1.23}, {"member": "C_O–Cl_O", "note": "+2 is never the stable charge. Its own record has further notes. In C_O–Cl_O(+3), C has left its site."}, {"member": "C_O–Ga_Al", "note": "Its own record has further notes. In C_O–Ga_Al(+3), C has left its site. In C_O–Ga_Al(+2), C has left its site.", "HSE06": 2.11, "DD-r²SCAN": 3.25, "HISS": 2.76, "r²SCAN": 1.34}, {"member": "C_O–La_Al", "note": "Its own record has further notes. In C_O–La_Al(+3), C has left its site. In C_O–La_Al(+2), C has left its site. Its +3 is a form that was reached from a neighbouring charge, 1.64 eV (20% of the gap) under the search's, and other members may have such a form uncounted. The search for starts, in HSE06 or r²SCAN, met a state well under its own lowest C_O–La_Al(+3), at this charge or another, in which the host had rearranged further or another defect had formed. That state wasn't taken as a start."}]}, {"quantity": "the mean of the two charges' relaxation energies, in eV", "methods_and_checks": ["DFT, in supercells of 120 to 224 sites, with the screened hybrid HSE06, r²SCAN with 1/ε∞ of exact exchange (DD-r²SCAN), the middle-range hybrid HISS and plain r²SCAN. Each has its own band edges and its own curves, along the line between the two charges' minima. A small v is a vacancy. These missed their lab check: 20 in HSE06, mostly in GaN, were too large by 0.17 eV on average (53% of their mean), as an offset and not a factor, though changes within a host were good to 28%."], "members": [{"member": "C_O", "note": "Its own record has further notes. In C_O(+3), C has left its site. In C_O(+2), C has left its site.", "HSE06": 1.71, "DD-r²SCAN": 1.85, "HISS": 1.84, "r²SCAN": 1.68}, {"member": "C_O–v_O", "note": "+3 is never the stable charge. Its own record has further notes. In C_O–v_O(+3), C has left its site. In C_O–v_O(+2), C has left its site.", "HSE06": 1.56, "DD-r²SCAN": 1.68, "HISS": 1.67, "r²SCAN": 1.53}, {"member": "C_O–H_i", "note": "+2 is never the stable charge. Its own record has further notes. In C_O–H_i(+3), C has left its site.", "HSE06": 3.58, "DD-r²SCAN": 3.84, "HISS": 3.88, "r²SCAN": 3.38}, {"member": "C_O–C_O", "note": "+3 is never the stable charge. Its own record has further notes. In C_O–C_O(+3), C has left its site. In C_O–C_O(+2), C has left its site. HSE06's and r²SCAN's rest on an extended curve.", "HSE06": 1.93, "DD-r²SCAN": 2.17, "HISS": 2.2}, {"member": "C_O–N_O", "note": "Its own record has further notes. In C_O–N_O(+3), C has left its site. In C_O–N_O(+2), C has left its site.", "HSE06": 1.68, "DD-r²SCAN": 1.8, "HISS": 1.81}, {"member": "C_O–F_O", "note": "Its own record has further notes. In C_O–F_O(+3), C has left its site.", "HSE06": 3.33, "DD-r²SCAN": 3.56, "HISS": 3.61}, {"member": "C_O–Mg_Al", "note": "Its own record has further notes. In C_O–Mg_Al(+3), C has left its site. In C_O–Mg_Al(+2), C has left its site.", "HSE06": 1.7, "DD-r²SCAN": 1.85, "HISS": 1.85, "r²SCAN": 1.57}, {"member": "C_O–Si_Al", "note": "Its own record has further notes.", "HSE06": 3.34, "DD-r²SCAN": 3.58, "HISS": 3.64, "r²SCAN": 3.11}, {"member": "C_O–Cl_O", "note": "+2 is never the stable charge. Its own record has further notes. In C_O–Cl_O(+3), C has left its site."}, {"member": "C_O–Ga_Al", "note": "Its own record has further notes. In C_O–Ga_Al(+3), C has left its site. In C_O–Ga_Al(+2), C has left its site.", "HSE06": 1.61, "DD-r²SCAN": 1.75, "HISS": 1.74, "r²SCAN": 1.54}, {"member": "C_O–La_Al", "note": "Its own record has further notes. In C_O–La_Al(+3), C has left its site. In C_O–La_Al(+2), C has left its site. Its +3 is a form that was reached from a neighbouring charge, 1.64 eV (20% of the gap) under the search's, and other members may have such a form uncounted."}]}, {"quantity": "the classical barrier to capturing an electron, in eV, where the level is in the gap and the curves give one under 2.5", "methods_and_checks": ["DFT, in supercells of 120 to 224 sites, with the screened hybrid HSE06, r²SCAN with 1/ε∞ of exact exchange (DD-r²SCAN), the middle-range hybrid HISS and plain r²SCAN. Each has its own band edges and its own curves, along the line between the two charges' minima. A small v is a vacancy. These missed their lab check: half of 16 in HSE06 were 0.12 to 2.3 eV where the measured activation energy is under 0.09, so a high one doesn't show that the real capture is slow."], "members": [{"member": "C_O", "note": "Its own record has further notes. In C_O(+3), C has left its site. In C_O(+2), C has left its site. HSE06's is over 2.5."}, {"member": "C_O–v_O", "note": "+3 is never the stable charge. Its own record has further notes. In C_O–v_O(+3), C has left its site. In C_O–v_O(+2), C has left its site. HSE06's is over 2.5."}, {"member": "C_O–H_i", "note": "+2 is never the stable charge. Its own record has further notes. In C_O–H_i(+3), C has left its site. HSE06's, DD-r²SCAN's and HISS's rest on an extended curve."}, {"member": "C_O–C_O", "note": "+3 is never the stable charge. Its own record has further notes. In C_O–C_O(+3), C has left its site. In C_O–C_O(+2), C has left its site. HSE06's is over 2.5."}, {"member": "C_O–N_O", "note": "Its own record has further notes. In C_O–N_O(+3), C has left its site. In C_O–N_O(+2), C has left its site."}, {"member": "C_O–F_O", "note": "Its own record has further notes. In C_O–F_O(+3), C has left its site. HSE06's is 0.1 to 0.3, by where the extension begins. r²SCAN's rests on an extended curve. In HSE06 the range of the electron's barrier includes an extension from a point at which two orbitals seem to mix, which tends to be too high."}, {"member": "C_O–Mg_Al", "note": "Its own record has further notes. In C_O–Mg_Al(+3), C has left its site. In C_O–Mg_Al(+2), C has left its site. HSE06's is over 2.5."}, {"member": "C_O–Si_Al", "note": "Its own record has further notes. HSE06's is 0.1 to 0.4, by where the extension begins. r²SCAN's rests on an extended curve. In HSE06 the range of the electron's barrier includes an extension from a point at which two orbitals seem to mix, which tends to be too high."}, {"member": "C_O–Cl_O", "note": "+2 is never the stable charge. Its own record has further notes. In C_O–Cl_O(+3), C has left its site. HSE06's is 0.1 to 0.2, by where the extension begins. In HSE06 the range of the electron's barrier includes an extension from a point at which two orbitals seem to mix, which tends to be too high."}, {"member": "C_O–Ga_Al", "note": "Its own record has further notes. In C_O–Ga_Al(+3), C has left its site. In C_O–Ga_Al(+2), C has left its site. HSE06's is over 2.5."}, {"member": "C_O–La_Al", "note": "Its own record has further notes. In C_O–La_Al(+3), C has left its site. In C_O–La_Al(+2), C has left its site. Its +3 is a form that was reached from a neighbouring charge, 1.64 eV (20% of the gap) under the search's, and other members may have such a form uncounted. HSE06's is over 2.5."}]}, {"quantity": "the classical barrier to capturing a hole, in eV, where the level is in the gap and the curves give one under 2.5", "methods_and_checks": ["DFT, in supercells of 120 to 224 sites, with the screened hybrid HSE06, r²SCAN with 1/ε∞ of exact exchange (DD-r²SCAN), the middle-range hybrid HISS and plain r²SCAN. Each has its own band edges and its own curves, along the line between the two charges' minima. A small v is a vacancy. These missed their lab check: half of 16 in HSE06 were 0.12 to 2.3 eV where the measured activation energy is under 0.09, so a high one doesn't show that the real capture is slow."], "members": [{"member": "C_O", "note": "Its own record has further notes. In C_O(+3), C has left its site. In C_O(+2), C has left its site.", "HSE06": 0.06, "r²SCAN": 0.0}, {"member": "C_O–v_O", "note": "+3 is never the stable charge. Its own record has further notes. In C_O–v_O(+3), C has left its site. In C_O–v_O(+2), C has left its site.", "HSE06": 0.08, "r²SCAN": 0.0}, {"member": "C_O–H_i", "note": "+2 is never the stable charge. Its own record has further notes. In C_O–H_i(+3), C has left its site.", "HSE06": 0.02, "DD-r²SCAN": 0.06, "HISS": 0.0}, {"member": "C_O–C_O", "note": "+3 is never the stable charge. Its own record has further notes. In C_O–C_O(+3), C has left its site. In C_O–C_O(+2), C has left its site.", "DD-r²SCAN": 0.08}, {"member": "C_O–N_O", "note": "Its own record has further notes. In C_O–N_O(+3), C has left its site. In C_O–N_O(+2), C has left its site."}, {"member": "C_O–F_O", "note": "Its own record has further notes. In C_O–F_O(+3), C has left its site.", "HSE06": 0.01, "r²SCAN": 0.07}, {"member": "C_O–Mg_Al", "note": "Its own record has further notes. In C_O–Mg_Al(+3), C has left its site. In C_O–Mg_Al(+2), C has left its site.", "HSE06": 0.03, "HISS": 0.09, "r²SCAN": 0.02}, {"member": "C_O–Si_Al", "note": "Its own record has further notes.", "HSE06": 0.01, "HISS": 0.09}, {"member": "C_O–Cl_O", "note": "+2 is never the stable charge. Its own record has further notes. In C_O–Cl_O(+3), C has left its site."}, {"member": "C_O–Ga_Al", "note": "Its own record has further notes. In C_O–Ga_Al(+3), C has left its site. In C_O–Ga_Al(+2), C has left its site.", "HSE06": 0.05, "r²SCAN": 0.0}, {"member": "C_O–La_Al", "note": "Its own record has further notes. In C_O–La_Al(+3), C has left its site. In C_O–La_Al(+2), C has left its site. Its +3 is a form that was reached from a neighbouring charge, 1.64 eV (20% of the gap) under the search's, and other members may have such a form uncounted.", "r²SCAN": 0.0}]}]}